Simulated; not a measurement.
{"formula": "FeRh3Zn2", "space_group": "P4/mmm", "property": "magnetic moments under pressure", "method": {"name": "r²SCAN, from cells of slightly less and more volume with the shape and atoms relaxed, at 0 K", "program": "dft", "known_error": "In our tests of r²SCAN on three strongly magnetic metals, the net moment's fall with pressure was within 12% of the measured one in two of them, but three times too small in YFe₂, and in 29 crystals whose d ln m/d ln V was 1 or more, another meta-GGA found no magnetic order in half, and typically differed by a factor of two in the rest."}, "notes": ["The remaining notes are on the crystal's structure and ground state.", "r²SCAN can give a metal moments that are too large, or that the real one lacks, and can choose the wrong order."], "caution": "The crystal's structure or ground state is in some doubt; see the notes after the results.", "structure": {"cell": {"a": 3, "c": 8.882}, "sites": [["Fe", "1a", 0, 0, 0], ["Rh", "1d", 0.5, 0.5, 0.5], ["Rh", "2h", 0.5, 0.5, 0.1633], ["Zn", "2g", 0, 0, 0.3346]], "relaxed_in": "r²SCAN", "starting_structure": "a calculated one from the Alexandria database"}, "values": {"log_moment_slope_with_log_volume": 0.37, "hydrostatic_bulk_modulus_GPa": 201}, "ground_state": {"method": "r²SCAN", "program": "dft", "energy_above_hull_meV_per_atom": 0, "magnetic_order": "antiferromagnetic"}, "notes_on_the_results": {"notes": ["With 2% less and more volume (steps of 0.02 in ln V), and the shape and atoms relaxed, in the same magnetic order, the pressure changes by +4.23 and −3.83 GPa, which is a bulk modulus of 201 GPa. Each 1% of volume changes a by 0.32% and c by 0.36%.", "The integral of the spin density's size, which is 0.87 μB per atom, changes by −0.75% when squeezed and by +0.75% when stretched, so d ln m/d ln V is 0.37.", "The remaining notes are on the crystal's structure and ground state.", "The ground state leaves out spin–orbit coupling, which is strong on Rh, and can change or remove the moments, and with them the order and any gap."]}, "run_times": {"this_property": ["r²SCAN relaxation in a fixed cell, 5 runs (12 atoms, 576 k-points, spin-polarised): from 18 s to 37 s (both of those: 2 steps) on 16 vCPUs, summing to 2.0 min."]}}